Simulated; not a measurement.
{"title": "The binding of Mn–F pairs in fcc-Co", "host": {"structure": "face-centred cubic", "space_group": "Fm-3m (225)", "sites_in_the_supercell": 108, "its_shortest_side_Å": 10.5}, "method": "Plane-wave PAW DFT in VASP 6.6.1, at 0 K and with no zero-point energy, in one periodic supercell of the ideal crystal. The learned potential PET-MAD proposed starts, and r²SCAN relaxed them. PBEsol and RPBE are single points on those structures, scaled to each one's own volume, and might themselves prefer others. All three share r²SCAN's corrections for a denser k-mesh and for elastic images. Relaxations were at a fixed lattice, at 420 eV on a 2×2×2 shifted mesh. The pairs' began shaken, and any symmetry that they nearly ended with was then made exact. The guests' values are from final single points at 500 eV, on a 4×4×4 shifted mesh, with Gaussian smearing of 0.2 eV extrapolated to none. The denser mesh is 6×6×6 shifted, with r²SCAN's density held, so VASP warns of its stress and forces, which aren't used. The potential relaxed 25 placings of the pair, and r²SCAN 6 of those: the nearest few, and the potential's lowest. So a lower form, or a bound one further apart, can have been missed. Of the forms that the potential's lowest led to, 2 lay over 0.12 eV above r²SCAN's lowest at the relaxations' settings, and went no further. Sites are compared without the correction for images, with a replaced atom going to the bulk. The host is ferromagnetic, and a negative moment is opposed to it. Alone, Mn started with a moment each way. In a pair, each moment started the way that was lower alone.", "definitions": "A binding energy is the total energy of the two lone guests' cells, less that of the pair's cell and the perfect one, so it's positive where they attract. It's corrected for each cell's elastic energy with its periodic images, by point dipoles in an anisotropic continuum, from r²SCAN's stresses and stiffness in all three methods. Each guest is on the site that r²SCAN found lowest for it alone, of those listed as tried, and may shift in a pair. Only the lowest place of each sort is given, and another, such as a second kind of void, can lie within 0.03 eV. The host lacks only the atoms that the guests replace. No further vacancy, antisite or third guest takes part, and nothing precipitates, though any of those may lie far lower. Spins are collinear, with no spin–orbit coupling. A relaxation volume is that by which the free crystal would swell, and a moment is that in the atom's own sphere. A guest's neighbours are the host's atoms up to 0.35 Å beyond its nearest. A lone guest's offset of under 0.1 Å from its site may only be left from a shaken start.", "lab_check": "Pairs of two substitutional guests narrowly missed one of our marks against measurements. For five first-neighbour pairs of In in Cu and Ag, measured by perturbed angular correlation (tabulated by Baumvol et al., Phys. Rev. B 22, 5115), r²SCAN's mean error is 0.032 eV, or 29% of their mean binding, where the mark was 30%. But its mean error in their differences is 78% of the mean difference, where the mark was 70%. The sign is right in those five, and in five of six others of In in Ag (measured by Sternik and Królas). The sixth, In–Mn, attracts in the lab, while r²SCAN finds next to no binding. No other host, and no non-metal guest, was checked.", "known_errors": "The cell's size is probably the largest error. Going from 108 to 256 atoms moved r²SCAN's binding energy of the closest pair by 0.004 eV (2%) for Al–Al in Cu and 0.005 (10%) for Cu–Cu in Al, but by 0.08 (48%) for Ti–O in Al, whose greatest fell by 0.06 (60%). So one of under about 0.1 eV may be the cell's, even where the methods agree. Relaxing at the coarser settings can leave 0.02 eV, which is 20% of a weak binding of 0.1 eV. In five cases, denser meshes moved r²SCAN's by up to 0.024 eV (at most 14% of a case's largest), and the other two methods', with the shared correction, by up to 0.04 (at most 42%). In two, a higher cutoff with harder datasets moved them by up to 0.008 eV (5%). Those tests moved a lone guest's relaxation volume by up to 1.3 Å³ (20%). A harder search with the same potential, from another seed, found no lower pair in 6 of 6 cases. All these tests were in Al or Cu, but for one of the self-consistent mesh in Mo. Halving the smearing moves a binding energy by 0.005 eV on average (5% of a weak one), and by up to 0.025. No second code has repeated these values.", "host's_volume_per_atom_Å³": {"r²SCAN": 10.84, "PBEsol": 10.37, "RPBE": 11.2}, "lone_guests_in_r²SCAN": {"Mn": {"site": "in place of Co", "neighbours_Å": "12 Co at 2.53", "off_its_site_Å": 0.0, "Bader_charge": 0.49, "moment_μB": 3.44, "relaxation_volume_Å³": 2.7, "principal_elastic_dipoles_eV": [3.6, 3.6, 3.6]}, "F": {"site": "off-centre in a vacancy of Co", "other_sites_tried_eV_above_it": {"between the sites": 0.38}, "neighbours_Å": "4 Co at 2.10", "off_its_site_Å": 0.7, "Bader_charge": -0.75, "moment_μB": 0.08, "relaxation_volume_Å³": 2.1, "principal_elastic_dipoles_eV": [2.7, 2.7, 2.7]}}, "pairs": [{"distance_Å": 2.05, "binding_energy_eV": {"r²SCAN": 0.188, "PBEsol": 0.27, "RPBE": 0.276}, "of_which_the_corrections_eV": {"for_images": 0.004, "to_the_densest_mesh": 0.004}, "r²SCAN": {"their_sites'_distance_Å": 2.48, "shared_neighbours": 2, "change_in_relaxation_volume_Å³": -0.3, "host's_largest_move_Å": 0.13, "Mn": {"neighbours_Å": "2 Co at 2.52, 1 Co at 2.53, 4 Co at 2.54, 2 Co at 2.55, 2 Co at 2.61", "off_its_site_Å": 0.03, "Bader_charge": 0.64, "moment_μB": 3.58}, "F": {"neighbours_Å": "2 Co at 2.08", "off_its_site_Å": 0.64, "Bader_charge": -0.77, "moment_μB": 0.07}}}, {"distance_Å": 2.94, "binding_energy_eV": {"r²SCAN": 0.087, "PBEsol": 0.032, "RPBE": 0.053}, "of_which_the_corrections_eV": {"for_images": 0.004, "to_the_densest_mesh": 0.007}, "r²SCAN": {"their_sites'_distance_Å": 2.48, "shared_neighbours": 0, "change_in_relaxation_volume_Å³": 0.4, "host's_largest_move_Å": 0.11, "Mn": {"neighbours_Å": "2 Co at 2.51, 2 Co at 2.52, 2 Co at 2.53, 2 Co at 2.56, 2 Co at 2.57, 1 Co at 2.59", "off_its_site_Å": 0.09, "Bader_charge": 0.53, "moment_μB": 3.57}, "F": {"neighbours_Å": "2 Co at 2.09, 2 Co at 2.10", "off_its_site_Å": 0.71, "Bader_charge": -0.75, "moment_μB": 0.09}}}, {"distance_Å": 3.76, "binding_energy_eV": {"r²SCAN": 0.06, "PBEsol": 0.008, "RPBE": 0.022}, "of_which_the_corrections_eV": {"for_images": 0.003, "to_the_densest_mesh": 0.008}, "r²SCAN": {"their_sites'_distance_Å": 4.3, "shared_neighbours": 2, "change_in_relaxation_volume_Å³": 0.1, "host's_largest_move_Å": 0.08, "Mn": {"neighbours_Å": "2 Co at 2.52, 9 Co at 2.53, 1 Co at 2.54", "off_its_site_Å": 0.01, "Bader_charge": 0.5, "moment_μB": 3.47}, "F": {"neighbours_Å": "2 Co at 2.09, 2 Co at 2.11", "off_its_site_Å": 0.69, "Bader_charge": -0.75, "moment_μB": 0.09}}}, {"distance_Å": 4.25, "binding_energy_eV": {"r²SCAN": -0.019, "PBEsol": -0.018, "RPBE": -0.026}, "of_which_the_corrections_eV": {"for_images": 0.002, "to_the_densest_mesh": 0.011}, "r²SCAN": {"their_sites'_distance_Å": 3.51, "shared_neighbours": 0, "change_in_relaxation_volume_Å³": 0.3, "host's_largest_move_Å": 0.07, "Mn": {"neighbours_Å": "8 Co at 2.52, 4 Co at 2.53", "off_its_site_Å": 0.0, "Bader_charge": 0.47, "moment_μB": 3.42}, "F": {"neighbours_Å": "4 Co at 2.09", "off_its_site_Å": 0.74, "Bader_charge": -0.75, "moment_μB": 0.09}}}], "greatest_binding_energy_of_these_eV": {"r²SCAN": 0.188, "PBEsol": 0.27, "RPBE": 0.276}, "the_methods'_agreement": {"the_closest_form": "attracts in r²SCAN, PBEsol and RPBE", "each_method's_lowest_form": "attracts in r²SCAN, PBEsol and RPBE", "methods_that_prefer_another_form_than_r²SCAN's_by_over_0.02_eV": "none"}, "pairing_constant": {"about": "The number of pairs over the product of the lone guests' numbers, all three counted per host atom, in a dilute solution at equilibrium. It's summed over the listed forms that bind, each by its number of orientations, and has no vibrational or magnetic entropy, so it's good only to an order of magnitude at best. It's less sure where a lone guest rattles on its site, as F does in Cu, whose 24 orientations could as well count as one. The guests may not move fast enough to reach it.", "log10_at_100_°C": {"r²SCAN": 3.2, "PBEsol": 4.2, "RPBE": 4.3}, "log10_at_400_°C": {"r²SCAN": 2.1, "PBEsol": 2.6, "RPBE": 2.7}}, "atoms_near_r²SCAN's_lowest_pair_Å": "Mn 0.00 0.00 0.00; F 1.41 -1.41 0.45; Co 1.83 0.06 1.86; Co -0.06 -1.83 1.86; Co -1.80 0.01 -1.76; Co -0.01 1.80 -1.76; Co -1.79 1.79 0.03; Co 1.79 1.80 0.01; Co -1.80 -1.79 0.01; Co -1.79 0.00 1.81; Co 0.00 1.79 1.81; Co 1.79 0.05 -1.81; Co -0.05 -1.79 -1.81; Co 1.76 -3.55 1.81; Co 3.55 -1.76 1.81; Co 3.53 0.05 0.01; Co -0.05 -3.53 0.01; Co 3.50 -3.50 0.03; Co 1.74 -3.50 -1.73; Co 3.50 -1.74 -1.73; Co 1.76 -1.76 3.55", "doubts": ["r²SCAN overstates cobalt's moment, which may shift these energies. In this host it often binds close pairs with C or N far more strongly than the other two methods, by enough to change the sign.", "Some of these results are doubtful; see the notes after them."], "notes_on_the_results": {"doubts": ["Alone, F is in effect an interstitial bound to a vacancy, so part of a binding may be to the vacancy."]}, "run_times": ["a reference's energy against its size, by r²SCAN in VASP (1 atoms): 170 s on 32 vCPUs (AMD EPYC).", "a reference's energy against its size, by PBEsol in VASP (1 atoms): 71 s on 32 vCPUs (AMD EPYC).", "a reference's energy against its size, by RPBE in VASP (1 atoms): 87 s on 32 vCPUs (AMD EPYC).", "a relaxation by r²SCAN at the quick settings, in VASP, 14 runs (108 to 109 atoms): 1,500 to 12,269 s each on 32 vCPUs (AMD EPYC, Intel Xeon).", "the strained host, for its stiffness, by r²SCAN in VASP, 6 runs (1 atoms): 1,172 to 3,256 s each on 32 vCPUs (AMD EPYC).", "tests of the perfect cell for a distortion and a moment, by r²SCAN in VASP (108 atoms): 7,159 s on 32 vCPUs (AMD EPYC).", "a single point by r²SCAN at the final settings, and on a denser mesh with its density held, in VASP, 10 runs (108 to 109 atoms): 2,373 to 30,789 s each on 32 vCPUs (AMD EPYC, Intel Xeon).", "a search with the learned potential PET-MAD, 6 runs: 37 to 161 s each on 8 vCPUs (AMD EPYC).", "a single point by PBEsol at the final settings, in VASP, 7 runs (108 atoms): 699 to 6,565 s each on 32 vCPUs (AMD EPYC, Intel Xeon).", "a single point by RPBE at the final settings, in VASP, 7 runs (108 atoms): 749 to 7,650 s each on 32 vCPUs (AMD EPYC, Intel Xeon)."]}